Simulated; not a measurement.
{"formula": "Cu3ZnCo4O12", "space_group": "Im-3", "property": "Bader charges", "method": {"name": "r²SCAN+U (U = 3 eV on Cu and 2.3 eV on Co), with Bader's analysis of the density", "program": "our DFT code", "known_error": "In our tests on over 100 crystals, our DFT code's and VASP's mean charges of an element differed by 0.01 e in the median, and by about 0.3 e at most, in perchlorates, where our DFT code's match a calculation with all the electrons."}, "notes": ["A Bader charge is not an oxidation state: in a salt it's usually smaller, and in an alloy it also counts how the atoms share the space.", "Our own script averages the atoms' charges, and gives any maximum of the density on a bond between two like atoms of a non-metal or metalloid to those atoms.", "Electrons between the atoms, as in an electride, count as an atom's unless the density has a maximum there.", "The remaining notes are on the crystal's structure and ground state.", "r²SCAN+U can choose the wrong magnetic order, or give one to a crystal that really has none."], "caution": "The crystal's structure or ground state is in some doubt; see the notes after the results.", "values": {"mean_charges_e": {"Cu": 1.31, "Zn": 1.42, "Co": 1.6, "O": -0.98}, "mean_basin_volumes_Å3": {"Cu": 8.3, "Zn": 9.2, "Co": 6.8, "O": 9.5}}, "structure": {"cell": {"a": 7.044}, "sites": [["Cu", "6b", 0, 0.5, 0.5], ["Zn", "2a", 0, 0, 0], ["Co", "8c", 0.25, 0.25, 0.25], ["O", "24g", 0, 0.1734, 0.3052]], "relaxed_in": "r²SCAN+U (U = 3 eV on Cu and 2.3 eV on Co)", "starting_structure": "a calculated one from the Alexandria database"}, "ground_state": {"method": "r²SCAN+U", "program": "our DFT code", "energy_above_hull_meV_per_atom": 168, "magnetic_order": "ferrimagnetic", "kind_of_order_is_decided_in_this_method": false}, "notes_on_the_results": {"notes": ["The remaining notes are on the crystal's structure and ground state.", "The magnetic order is undecided, since the lowest states are too close to rank with confidence.", "The ground state's Fermi level lies about 0.3 eV below a gap of about 0.4 eV, with 1 hole between them for every 20 atoms.", "The crystal comes out as a metal with its U, which suits insulators: a U favours moments, and an order of charges or orbitals that would open a gap can be missed."]}, "run_times": {"this_property": ["Our DFT code, r²SCAN+U single point with Bader charges (20 atoms, 500 k-points, spin-polarised): 2.7 min on 16 vCPUs (Intel Xeon)."]}}